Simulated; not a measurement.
{"formula": "Cs2LiAgF4", "space_group": "I-4", "property": "spin–orbit splittings at the band edges", "method": {"name": "r²SCAN with spin–orbit coupling", "program": "dft", "known_error": "In our tests on 11 semiconductors with no atom heavier than tellurium, r²SCAN's split-off energies were typically 5% under the measured ones (in Carrier and Wei, arXiv:cond-mat/0403409), while its gaps are usually too narrow, and its spin splittings have had only one test against measurement (Sakano et al., arXiv:1205.3005)."}, "notes": ["The bands, and so the gap, were made self-consistent with spin–orbit coupling, with no atom moved.", "Coordinates of k are in the reciprocal axes of the conventional cell.", "The remaining notes are on the crystal's structure and ground state.", "r²SCAN puts Cu's and Ag's filled d levels too high, so such a compound's gap is typically 1 to 2 eV too narrow, and can close."], "structure": {"cell": {"a": 6.568, "c": 7.189}, "sites": [["Cs", "2a", 0, 0, 0], ["Cs", "2c", 0, 0.5, 0.25], ["Li", "2b", 0, 0, 0.5], ["Ag", "2d", 0, 0.5, 0.75], ["F", "8g", 0.1387, 0.208, 0.6276]], "relaxed_in": "r²SCAN", "starting_structure": "a calculated one from the Alexandria database"}, "values": {"r²SCAN_gap_without_the_coupling_eV": 3.33, "r²SCAN_gap_with_the_coupling_eV": 3.28, "valence_top_at": "near k = (0.92, 0.08, 0)", "conduction_bottom_at": "Γ", "valence_spin_splitting_meV": 8, "valence_spin_splitting_coefficient_α_eV_Å": "under 0.05", "conduction_spin_splitting_meV": 0, "conduction_spin_splitting_coefficient_α_eV_Å": "under 0.05"}, "ground_state": {"method": "r²SCAN", "program": "dft", "energy_above_hull_meV_per_atom": 73, "magnetic_order": "none"}, "notes_on_the_results": {"notes": ["Without the coupling, neither edge is a threefold level that lies clear of the other bands, so no split-off energy is given.", "Spins at the valence edge: the band's two branches lie 7.6 meV apart. The edge lies 0.113 Å⁻¹ from the zone-boundary point k = (0, 0, 1), where time reversal makes them meet, and 2.7 meV higher than the band there. Near that point they have no splitting that is linear in k, or one with a coefficient under 0.05 eV Å. The fit gives about 0.037, which is too small to be resolved here.", "Spins at the conduction edge: the band's two branches lie within 1 meV of each other. Near Γ they have no splitting that is linear in k, or one with a coefficient under 0.05 eV Å."]}, "run_times": {"this_property": ["r²SCAN+SOC single point with band energies (8 atoms, 4×4×4 k-mesh, with a search for the band edges over many further k-points): 19 s on 16 vCPUs (Intel Xeon)."]}}